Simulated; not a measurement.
{"formula": "Ca2MgPt2Sn3", "space_group": "Cm", "property": "orbital make-up of the electronic states", "method": {"name": "r²SCAN, with Löwdin's projections of the states", "program": "our DFT code", "known_error": "In our tests on 61 crystals, our DFT code and VASP agreed within 0.05 eV on a centre and 1 point on a share nine times in ten, but another choice of orbitals often changes a share by 10 to 60% of itself, and typically moves a centre by 0.1 eV, or by 0.3 for an early metal's d and 0.7 for a metal's p."}, "notes": ["Our DFT code projects the states on free atoms' orbitals, made orthogonal by Löwdin's method, and our own script averages over energy, so counts and shares are approximate.", "A shell's centre is the mean energy of the middle 80% of its filled states, over all its element's atoms, and its marks are the means around their 10% and 90% points. Its count includes its share of the bonds, so a formally empty shell has one too.", "Energies are from the Fermi level, and states are counted down to −12 eV, or −17 for Sn 5s and Sn 5p. A shell may have gaps between its marks, so its centre is a mean and needn't be a level. Weight in a distant band can pull a mark far out, and the centre too.", "Densities of states are of both spins, and are converged to about 5%, except beside narrow peaks and in dips. Those at the Fermi level are averaged over about 0.1 eV, so beside a steep edge they take in its tail.", "The rest of the states lies in shells that aren't named, such as most elements' outer s, or in no orbital, as between the atoms. Most metals' empty p shells aren't projected on, so their neighbours' counts and shares take in part of that weight.", "The empty d shell of Ca is projected on for the shares, and not for the counts.", "The d shell of Ca is wide enough to take in part of the neighbours' states, so its weight at the Fermi level can be too high.", "These states are calculated without spin–orbit coupling, which would split Pt 5d and Sn 5p."], "structure": {"cell": {"a": 10.783, "b": 4.403, "c": 7.581, "beta": 90.96}, "sites": [["Ca", "2a", 0, 0, 0], ["Ca", "2a", 0.1351, 0, 0.4961], ["Mg", "2a", 0.4111, 0, 0.2998], ["Pt", "2a", 0.2819, 0, 0.9885], ["Pt", "2a", 0.8567, 0, 0.5016], ["Sn", "2a", 0.4291, 0, 0.6949], ["Sn", "2a", 0.7085, 0, 0.794], ["Sn", "2a", 0.7131, 0, 0.2002]], "relaxed_in": "r²SCAN", "starting_structure": "a calculated one from the Open Quantum Materials Database"}, "values": {"filled_shells": {"Pt 5d": {"electrons_per_atom": 9.2, "centre_eV": -3.61, "lower_mark_eV": -4.9, "upper_mark_eV": -2.2}, "Sn 5s": {"electrons_per_atom": 1.6, "centre_eV": -7.66, "lower_mark_eV": -9.9, "upper_mark_eV": -2.4}, "Sn 5p": {"electrons_per_atom": 3.2, "centre_eV": -3.12, "lower_mark_eV": -6.4, "upper_mark_eV": -0.7}}, "states_at_the_fermi_level_per_eV_per_atom": 0.37, "mean_states_per_eV_per_atom_in_ranges_from_the_fermi_level": {"−1.5 to 0 eV": 0.42, "−0.3 to 0 eV": 0.35, "0 to 0.3 eV": 0.32, "0 to 1.5 eV": 0.31}, "shares_at_the_fermi_level_percent": {"Sn 5p": 40, "Ca 3d": 25, "Pt 5d": 11, "Sn 5s": 4, "the rest": 20}, "states_at_the_fermi_level_per_eV_per_atom_of_its_element": {"Ca 3d": 0.37, "Pt 5d": 0.16, "Sn 5s": 0.04, "Sn 5p": 0.39}}, "ground_state": {"method": "r²SCAN", "program": "our DFT code", "energy_above_hull_meV_per_atom": 12, "magnetic_order": "none"}, "notes_on_the_results": {"notes": ["Within 1.5 eV of the Fermi level the density of states, per eV and atom and averaged over about 0.1 eV, is highest (0.56) at the lower end of that range. Within 1.5 eV of the Fermi level it is lowest (0.16) at +0.75 eV."]}, "run_times": {"this_property": ["Our DFT code, r²SCAN single point with density of states, 2 runs (8 atoms, 405 k-points, 2,304-point k-mesh for the density of states): 70 to 85 s each on 16 vCPUs (AMD EPYC).", "Of these, the runs added for the analysis of the shells (methods run: r²SCAN) used 23 vCPU-minutes.", "Of these, the runs added for the analysis of the Fermi level (methods run: r²SCAN) used 19 vCPU-minutes.", "A calculation may also rest on runs that weren't added for it."]}}